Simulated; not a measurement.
{"formula": "NaTl5I6", "space_group": "C2/m", "property": "spin–orbit splittings at the band edges", "method": {"name": "r²SCAN with spin–orbit coupling", "program": "dft", "known_error": "In our tests on 11 semiconductors with no atom heavier than tellurium, r²SCAN's split-off energies were typically 5% under the measured ones (in Carrier and Wei, arXiv:cond-mat/0403409), while its gaps are usually too narrow, and its spin splittings have had only one test against measurement (Sakano et al., arXiv:1205.3005)."}, "notes": ["The bands, and so the gap, were made self-consistent with spin–orbit coupling, with no atom moved.", "The crystal has an inversion, which with time reversal keeps every level twofold, so no band's spins are split.", "Coordinates of k are in the reciprocal axes of the conventional cell.", "The remaining notes are on the crystal's structure and ground state.", "Without spin–orbit coupling, the gap in r²SCAN+rVV10 of a halide of Tl or Pb is typically about 10% too narrow.", "With spin–orbit coupling a gap in r²SCAN+rVV10 is usually too narrow, so it needn't be nearer the real one than the gap without."], "structure": {"cell": {"a": 8.46, "b": 14.47, "c": 8.397, "beta": 109.28}, "sites": [["Na", "2a", 0, 0, 0], ["Tl", "2d", 0, 0.5, 0.5], ["Tl", "4g", 0, 0.3367, 0], ["Tl", "4h", 0, 0.1744, 0.5], ["I", "4i", 0.2308, 0, 0.7485], ["I", "8j", 0.234, 0.1576, 0.2347]], "relaxed_in": "r²SCAN+rVV10", "starting_structure": "a calculated one from the Alexandria database"}, "values": {"r²SCAN_gap_without_the_coupling_eV": 2.6, "r²SCAN_gap_with_the_coupling_eV": 2.23, "valence_top_at": "zone-boundary point k = (0, 1, 0)", "conduction_bottom_at": "zone-boundary point k = (0.5, 0.5, −0.5)", "valence_spin_splitting_meV": 0, "valence_spin_splitting_coefficient_α_eV_Å": 0, "conduction_spin_splitting_meV": 0, "conduction_spin_splitting_coefficient_α_eV_Å": 0}, "ground_state": {"method": "r²SCAN+rVV10", "program": "dft", "energy_above_hull_meV_per_atom": 22, "magnetic_order": "none"}, "notes_on_the_results": {"notes": ["Without the coupling, neither edge is a threefold level that lies clear of the other bands, so no split-off energy is given."]}, "run_times": {"this_property": ["r²SCAN single point, 2 runs (12 atoms): 15 s (3×3×3 k-mesh) and 41 s (84 k-points) on 4 vCPUs (Intel Xeon).", "r²SCAN single point with band energies, 2 runs (12 atoms, 3×3×3 k-mesh): 18 s (bands at 76 k-points) and 20 s (bands at 65 k-points) on 16 vCPUs (Intel Xeon).", "r²SCAN single point with band energies (12 atoms, 3×3×3 k-mesh, bands at 17 k-points): 30 s on 4 vCPUs (Intel Xeon).", "r²SCAN+SOC single point with band energies (12 atoms, 3×3×3 k-mesh, with a search for the band edges over many further k-points): 21 s on 16 vCPUs (Intel Xeon).", "Together these used 21 vCPU-minutes."]}}